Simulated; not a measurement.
{"formula": "K4V(CN)6", "space_group": "P2_1/c", "property": "band gap", "method": {"name": "HSE06, without phonons or spin–orbit coupling", "program": "dft", "known_error": "In our tests on 44 magnetic insulators of 3d metals, HSE06 missed the measured gap, mostly an edge of absorption, by 0.7 eV on average, and was usually too wide."}, "notes": ["The least direct gap is taken within one spin.", "HSE06 can open a false gap in a magnetic chalcogenide, pnictide or intermetallic compound of V, Cr, Fe, Co or Ni that is really a metal, or make a real gap far too wide: in one of our tests three times the measured one.", "Excitations within a partly filled d shell can absorb light far below this gap.", "Coordinates of k are in the reciprocal axes of the conventional cell.", "The remaining notes are on the crystal's structure and ground state.", "r²SCAN can choose the wrong magnetic order, or give one to a crystal that really has none."], "caution": "The crystal's structure or ground state is in some doubt; see the notes after the results.", "values": {"band_gap_eV": 2.93, "gap_type": "between opposite spins", "valence_top_at": "zone-boundary point k = (0, 0, 0.5)", "conduction_bottom_at": "zone-boundary point k = (0.5, 0.5, 0)", "least_direct_gap_eV": 2.96, "least_direct_gap_at": "zone-boundary point k = (0.5, 0.5, 0)"}, "structure": {"cell": {"a": 7.475, "b": 21.444, "c": 8.517, "beta": 106.53}, "sites": [["K", "4e", 0.196, 0.2488, 0.1749], ["K", "4e", 0.2243, 0.0487, 0.9325], ["K", "4e", 0.2303, 0.046, 0.4315], ["K", "4e", 0.3022, 0.6387, 0.2018], ["V", "4e", 0.321, 0.6252, 0.7044], ["C", "4e", 0.1323, 0.5942, 0.8329], ["C", "4e", 0.1351, 0.5922, 0.4831], ["C", "4e", 0.171, 0.7108, 0.6663], ["C", "4e", 0.4522, 0.5358, 0.7358], ["C", "4e", 0.4908, 0.1567, 0.9247], ["C", "4e", 0.4932, 0.1562, 0.5706], ["N", "4e", 0.0265, 0.5767, 0.9015], ["N", "4e", 0.032, 0.5721, 0.3635], ["N", "4e", 0.0779, 0.7444, 0.1433], ["N", "4e", 0.3854, 0.1708, 0.9972], ["N", "4e", 0.3913, 0.1699, 0.4435], ["N", "4e", 0.4785, 0.5138, 0.2488]], "relaxed_in": "r²SCAN", "starting_structure": "a calculated one from the Materials Cloud three-dimensional crystals database, as copied in the data set Massive Atomic Diversity"}, "ground_state": {"method": "r²SCAN", "program": "dft", "energy_above_hull_meV_per_atom": 122, "band_gap_eV": 1.73, "magnetic_order": "ferrimagnetic", "kind_of_order_is_decided_in_this_method": false}, "notes_on_the_results": {"notes": ["The valence top is in the majority spin, and the conduction bottom in the other.", "The remaining notes are on the crystal's structure and ground state.", "The magnetic order is undecided, since the lowest states are too close to rank with confidence.", "The gap depends on the order: in r²SCAN and on the same k-points, another state, with opposed spins and no net moment, has a gap that is 0.18 eV wider."]}, "run_times": {"this_property": ["HSE06 single point with band energies (68 atoms, 6 k-points, bands at 1 k-point, spin-polarised): 3.0 min on 32 vCPUs (Intel Xeon)."]}}